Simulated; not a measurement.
{"formula": "HfV2O7", "space_group": "Pa-3", "property": "Seebeck coefficient against doping and temperature", "of": {"carriers": "holes"}, "method": {"name": "Boltzmann equation at a constant relaxation time, on r²SCAN's bands with spin–orbit coupling", "program": "The DFT code and BoltzTraP2 26.3.1", "known_error": "In our only tests with gaps over 1 eV in r²SCAN, on three oxides and TiCoSb, whose gaps reach 2.2 eV, it fell short of all 14 measured coefficients, typically by a third. Our checks add no k-points between the lines that a note describes, so a value can occasionally be off by several times what they show, above all where many bands cross near an edge, as in a supercell."}, "notes": ["Each mass is that of one parabolic band with as many holes and the same conductivity or Seebeck coefficient.", "While one sign of carrier conducts, the coefficient depends on how the relaxation time changes with energy, and not on its length. The second set of values has scattering in proportion to the density of states, which in doped crystals missed measurements by more, nearly always falling short, and sometimes had the wrong sign.", "Doping only moves the Fermi level in the static crystal's bands, which is crude at 10²¹ per cm³. Phonon drag and polarons are left out, and whether the crystal can be so doped or so heated isn't calculated.", "The remaining notes are on the crystal's structure and ground state.", "In our tests on thirteen oxides of pentavalent V, the gap in r²SCAN was from 13% narrower than the measured one to 30% wider, and more often wider."], "caution": "Some of these results are doubtful; see the notes after them.", "values": {"net_doping_per_cm3": [1e+18, 1e+19, 1e+20, 1e+21], "seebeck_coefficient_microvolt_per_K": {"300 K": [790, 591, 392, 192], "600 K": [818, 619, 420, 218], "900 K": [845, 646, 448, 248]}, "seebeck_coefficient_with_scattering_by_density_of_states_microvolt_per_K": {"300 K": [796, 597, 399, 203], "600 K": [823, 624, 425, 223], "900 K": [843, 644, 446, 245]}, "conductivity_over_relaxation_time_1e18_per_ohm_m_s": {"300 K": [0.0042, 0.042, 0.41, 4.0], "600 K": [0.0033, 0.033, 0.33, 3.1], "900 K": [null, null, null, null]}, "fermi_level_below_the_valence_band_top_eV": {"300 K": [-0.19, -0.13, -0.07, 0.0], "600 K": [-0.41, -0.29, -0.17, -0.05], "900 K": [-0.65, -0.47, -0.29, -0.11]}, "conductivity_mass_in_electron_masses": {"300 K": [6.8, 6.8, 6.8, 7.0], "600 K": [8.6, 8.6, 8.6, 9.0], "900 K": [null, null, null, null]}, "seebeck_mass_in_electron_masses": {"300 K": [9.9, 9.9, 9.8, 9.0], "600 K": [6.2, 6.2, 6.1, 5.6], "900 K": [5.1, 5.1, 5.0, 4.8]}, "highest_power_factor_over_relaxation_time_1e10_W_per_m_K2_s": {"300 K": 15, "600 K": 15, "900 K": null}, "doping_at_that_power_factor_per_cm3": {"300 K": 1e+21, "600 K": 1e+21, "900 K": null}, "seebeck_coefficient_at_that_power_factor_microvolt_per_K": {"300 K": 192, "600 K": 218, "900 K": null}, "gap_of_these_bands_eV": 3.04}, "structure": {"cell": {"a": 8.874}, "sites": [["Hf", "4a", 0, 0, 0], ["V", "8c", 0.3854, 0.3854, 0.3854], ["O", "4b", 0.5, 0.5, 0.5], ["O", "24d", 0.0634, 0.7039, 0.4078]], "relaxed_in": "r²SCAN", "starting_structure": "a calculated one from the Materials Project"}, "ground_state": {"method": "r²SCAN", "program": "dft", "energy_above_hull_meV_per_atom": 0, "magnetic_order": "none"}, "notes_on_the_results": {"notes": ["The holes are so heavy that they may hop rather than move in bands, which the calculation assumes.", "The bands have a gap of 3.04 eV, against a gap of 3.05 eV without spin–orbit coupling.", "Within 0.3 eV of their top, the valence bands have maxima at a point near k = (0.27, 0, 0) (one valley), at X (one valley, 0.02 eV lower), at Γ (one valley, 0.03 eV lower), at M (3 valleys, 0.14 eV lower) and further off at other points. Here k is in the reciprocal axes of the conventional cell. Valleys with a barrier of under 15 meV between them count as one. Where two bands cross, the interpolation can make the crossing look like a valley.", "The sums count the calculated bands' states within 1.2 eV of the band edges, with BoltzTraP2's limit on the Fermi function's argument (fd._FD_XMAX) set to 60. For the second set, our script finds the mean squared velocity at each energy in bins of 0.005 meV, on up to eight randomly shifted k-meshes.", "BoltzTraP2 interpolated the bands from 99 k-points that symmetry leaves distinct, and misses further points near the edges by about 1 meV. The crystal's lattice planes lie up to 8.9 Å apart, so each k-point near a band edge was put on a line of 12 across the zone, at right angles to those planes. As a check, the sums were repeated with lines of half as many, with other random shifts. That changes the given tables of Seebeck coefficients and conductivities by 5% or less, with a coefficient's size taken as at least 86 μV/K and at most 500. Any that it changes by over 5%, or doesn't give, is null, as is an axis's coefficient wherever its conductivity is. So is any mass or power factor that rests on one, or itself changes by over 10%, or whose best doping isn't settled.", "The highest power factor is sought among the dopings of 10¹⁷ to 10²¹ per cm³ that give the coefficient the carriers' own sign, and leave the Fermi level within 0.5 eV of the gap. At 300 and 600 K it is still rising at one of those limits."]}, "run_times": {"this_property": ["r²SCAN+SOC single point with band energies, 2 runs (40 atoms, 3×3×3 k-mesh): 30 s (bands at 8 k-points) and 80 s (bands at 37 k-points) on 16 vCPUs (AMD EPYC).", "r²SCAN+SOC single point with band energies (40 atoms, 3×3×3 k-mesh, bands at 80 k-points): 4.8 min on 16 vCPUs (Intel Xeon).", "BoltzTraP2, band interpolation and Boltzmann transport, 2 runs (40 atoms, 36 bands): 14 s (35 irreducible k-points) and 15 s (99 irreducible k-points) on 4 vCPUs (AMD EPYC).", "BoltzTraP2, band interpolation and search for valleys (40 atoms, 36 bands, 25 irreducible k-points): 2 s on 4 vCPUs (AMD EPYC).", "Together these used 1.8 vCPU-hours."]}}